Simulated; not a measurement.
{"formula": "AgV2(PO4)(P2O7)", "space_group": "C2/c", "property": "band gap and magnetic moments under pressure", "method": {"name": "r²SCAN+U (U = 1 eV on V), from cells of slightly less and more volume with the shape and atoms relaxed, at 0 K", "program": "dft", "known_error": "In our tests of r²SCAN on nine mostly stiff crystals without moments, the gap's dE/d ln V was on average 1.0 eV from the measured one and its dE/dP 7 meV per GPa, though a soft crystal's error per GPa can be many times that, and those tests say nothing of a magnet's slopes."}, "notes": ["The remaining notes are on the crystal's structure and ground state.", "In our tests on oxides, the gap in r²SCAN with a U missed measured ones by 0.5 eV on average, and was about as often too wide as too narrow.", "r²SCAN+U can choose the wrong magnetic order, or give one to a crystal that really has none."], "caution": "Some of these results are doubtful; see the notes after them.", "values": {"gap_slope_with_pressure_meV_per_GPa": -0.9, "gap_slope_with_log_volume_eV": 0.1, "least_direct_gap_slope_with_log_volume_eV": 0.1, "log_moment_slope_with_log_volume": 0.09, "hydrostatic_bulk_modulus_GPa": 105}, "structure": {"cell": {"a": 11.586, "b": 8.568, "c": 8.765, "beta": 114.37}, "sites": [["Ag", "4c", 0.25, 0.25, 0], ["V", "8f", 0.1249, 0.2389, 0.5406], ["P", "4e", 0, 0.9581, 0.25], ["P", "8f", 0.1121, 0.438, 0.215], ["O", "4e", 0, 0.5155, 0.25], ["O", "8f", 0.0552, 0.3311, 0.0648], ["O", "8f", 0.0702, 0.0551, 0.4064], ["O", "8f", 0.1004, 0.1477, 0.7283], ["O", "8f", 0.1876, 0.4276, 0.6927], ["O", "8f", 0.1878, 0.344, 0.3762]], "relaxed_in": "r²SCAN+U (U = 1 eV on V)", "starting_structure": "a calculated one from the Alexandria database"}, "ground_state": {"method": "r²SCAN+U", "program": "dft", "energy_above_hull_meV_per_atom": 7, "band_gap_eV": 1.35, "magnetic_order": "ferromagnetic"}, "notes_on_the_results": {"notes": ["With 2% less and more volume (steps of 0.02 in ln V), and the shape and atoms relaxed, in the same magnetic order, the pressure changes by +2.20 and −2.01 GPa, which is a bulk modulus of 105 GPa. Each 1% of volume changes a by 0.47%, b by 0.24% and c by 0.26%, and the angles too.", "The r²SCAN+U gap changes by −2 meV when squeezed and by +2 meV when stretched, so dE/d ln V is 0.10 eV and dE/dP is −0.9 meV per GPa.", "The gap stays direct, so the least direct gap has nearly the same slope.", "The integral of the spin density's size, which is 0.25 μB per atom, changes by −0.18% when squeezed and by +0.19% when stretched, so d ln m/d ln V is 0.09. The net moment doesn't change.", "A slope of under 1 eV in the volume is within the method's error, so even its sign is unsure."]}, "run_times": {"this_property": ["r²SCAN+U relaxation in a fixed cell, 7 runs (34 atoms, 100 k-points, spin-polarised): from 52 s (2 steps) to 2.7 min (7 steps) on 16 vCPUs (AMD EPYC), summing to 12 min.", "r²SCAN+U single point with band energies, 3 runs (34 atoms, 100 k-points, bands at 36 k-points, spin-polarised): 42 to 49 s each on 16 vCPUs (AMD EPYC), summing to 2.2 min.", "Together these used 3.9 vCPU-hours."]}}